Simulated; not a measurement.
{"formula": "LaCuSi2", "space_group": "Cmcm", "property": "orbital make-up of the electronic states", "method": {"name": "r²SCAN, with Löwdin's projections of the states", "program": "our DFT code", "known_error": "In our tests on 61 crystals, our DFT code and VASP agreed within 0.05 eV on a centre and 1 point on a share nine times in ten, but another choice of orbitals often changes a share by 10 to 60% of itself, and typically moves a centre by 0.1 eV, or by 0.3 for an early metal's d and 0.7 for a metal's p."}, "notes": ["Our DFT code projects the states on free atoms' orbitals, made orthogonal by Löwdin's method, and our own script averages over energy, so counts and shares are approximate.", "A shell's centre is the mean energy of the middle 80% of its filled states, over all its element's atoms, and its marks are the means around their 10% and 90% points. Its count includes its share of the bonds, so a formally empty shell has one too.", "Energies are from the Fermi level, and states are counted down to −12 eV, or −17 for La 5d and Si 3p. A shell may have gaps between its marks, so its centre is a mean and needn't be a level. Weight in a distant band can pull a mark far out, and the centre too.", "Densities of states are of both spins, and are converged to about 5%, except beside narrow peaks and in dips. Those at the Fermi level are averaged over about 0.1 eV, so beside a steep edge they take in its tail.", "The rest of the states lies in shells that aren't named, such as most elements' outer s, or in no orbital, as between the atoms. Most metals' empty p shells aren't projected on, so their neighbours' counts and shares take in part of that weight.", "The d shell of La is wide enough to take in part of the neighbours' states, so its weight in the filled states and at the Fermi level can be too high.", "The f shell of La is empty in the free atom, so its count is mixed in from other states, and its weight in the filled states and at the Fermi level depends much on the projection."], "caution": "The crystal's structure or ground state is in some doubt; see the notes after the results.", "values": {"filled_shells": {"La 5d": {"electrons_per_atom": 2.3, "centre_eV": -2.91, "lower_mark_eV": -8.3, "upper_mark_eV": -0.7}, "La 4f": {"electrons_per_atom": 0.2, "centre_eV": -2.04, "lower_mark_eV": -5.8, "upper_mark_eV": -0.3}, "Cu 3d": {"electrons_per_atom": 9.6, "centre_eV": -4.04, "lower_mark_eV": -4.9, "upper_mark_eV": -2.8}, "Si 3p": {"electrons_per_atom": 2.9, "centre_eV": -3.4, "lower_mark_eV": -7.4, "upper_mark_eV": -1.1}}, "states_at_the_fermi_level_per_eV_per_atom": 0.26, "mean_states_per_eV_per_atom_in_ranges_from_the_fermi_level": {"−1.5 to 0 eV": 0.38, "−0.3 to 0 eV": 0.22, "0 to 0.3 eV": 0.25, "0 to 1.5 eV": 0.42}, "shares_at_the_fermi_level_percent": {"Si 3p": 37, "La 5d": 30, "Cu 3d": 9, "La 4f": 8, "the rest": 17}, "states_at_the_fermi_level_per_eV_per_atom_of_its_element": {"La 5d": 0.31, "La 4f": 0.081, "Cu 3d": 0.089, "Si 3p": 0.19}}, "structure": {"cell": {"a": 4.303, "b": 17.025, "c": 4.093}, "sites": [["La", "4c", 0, 0.105, 0.25], ["Cu", "4c", 0, 0.322, 0.25], ["Si", "4c", 0, 0.4624, 0.25], ["Si", "4c", 0, 0.7517, 0.25]], "relaxed_in": "r²SCAN", "starting_structure": "a calculated one from the Open Quantum Materials Database"}, "ground_state": {"method": "r²SCAN", "program": "our DFT code", "energy_above_hull_meV_per_atom": 15, "magnetic_order": "none"}, "notes_on_the_results": {"notes": ["Within 1.5 eV of the Fermi level the density of states, per eV and atom and averaged over about 0.1 eV, is highest (0.79) at the upper end of that range. Within 1.5 eV of the Fermi level it is lowest (0.22) at −0.10 eV.", "The remaining notes are on the crystal's structure and ground state.", "Another structure of this formula, one built by analogy with a form of EuCuSi₂, in space group Cmcm too but with its atoms arranged differently, lies 11 meV per atom below the crystal."]}, "run_times": {"this_property": ["Our DFT code, r²SCAN single point with density of states (8 atoms, 9×9×9 k-mesh, 16×16×16 k-mesh for the density of states): 25 s on 16 vCPUs (AMD EPYC)."]}}